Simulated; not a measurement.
{"formula": "Er2O2(CN2)", "space_group": "P-3m1", "property": "band gap under pressure", "method": {"name": "r²SCAN, from cells of slightly less and more volume with the shape and atoms relaxed, at 0 K", "program": "our DFT code", "known_error": "In our tests of r²SCAN on nine mostly stiff crystals without moments, the gap's dE/d ln V was on average 1.0 eV from the measured one and its dE/dP 7 meV per GPa, though a soft crystal's error per GPa can be many times that; none of those tests used our PAW files with 4f in the core."}, "notes": ["With 4f held in the core, the band edges are those of the other electrons, and the real crystal may have a 4f level between them.", "The remaining notes are on the crystal's structure and ground state.", "Er is calculated as trivalent, with its 4f electrons held in the core, so their moment and levels are left out. Its PAW file is pslibrary's, regenerated with an added f projector that was set by agreement with VASP.", "The gap in r²SCAN is usually too narrow, but the 4f levels that are left out, above all Pr's and Tb's, can really lie inside a wide gap, and make the real one narrower still."], "structure": {"cell": {"a": 3.656, "c": 8.11}, "sites": [["Er", "2d", "1/3", "2/3", 0.3237], ["C", "1a", 0, 0, 0], ["O", "2d", "1/3", "2/3", 0.6025], ["N", "2c", 0, 0, 0.1512]], "relaxed_in": "r²SCAN", "starting_structure": "a calculated one from the Materials Project"}, "values": {"gap_slope_with_pressure_meV_per_GPa": 13.6, "gap_slope_with_log_volume_eV": -1.9, "least_direct_gap_slope_with_log_volume_eV": -2.1, "hydrostatic_bulk_modulus_GPa": 140}, "ground_state": {"method": "r²SCAN", "program": "our DFT code", "energy_above_hull_meV_per_atom": 0, "band_gap_eV": 4.4, "magnetic_order_without_4f_moments": "none"}, "notes_on_the_results": {"notes": ["With 2% less and more volume (steps of 0.02 in ln V), and the shape and atoms relaxed, the pressure changes by +2.92 and −2.67 GPa, which is a bulk modulus of 140 GPa. Each 1% of volume changes a by 0.38% and c by 0.25%.", "The r²SCAN gap changes by +37 meV when squeezed and by −39 meV when stretched, so dE/d ln V is −1.90 eV and dE/dP is 13.6 meV per GPa.", "The least direct gap changes by +42 meV when squeezed and by −42 meV when stretched, so its dE/d ln V is −2.10 eV and its dE/dP is 15.0 meV per GPa.", "The remaining notes are on the crystal's structure and ground state.", "An estimate puts this formula's other structure higher. It rests on a stored DFT result in VASP's r²SCAN, shifted by a fit to the scale of our DFT code's r²SCAN. Only the shift depends on a structure that a learned potential relaxed."]}, "run_times": {"this_property": ["Our DFT code, r²SCAN relaxation in a fixed cell, 5 runs (7 atoms, 500 k-points): from 12 s (4 steps) to 18 s (5 steps) on 4 vCPUs (AMD EPYC), summing to 74 s.", "Our DFT code, r²SCAN single point with band energies, 3 runs (7 atoms): from 5 s (108 k-points, bands at 52 k-points) to 8 s (144 k-points, bands at 52 k-points) on 4 vCPUs (AMD EPYC), summing to 21 s.", "Together these used 6.3 vCPU-minutes."]}}